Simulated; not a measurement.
{"formula": "HgSnSe", "space_group": "Cmme", "property": "relaxed structure and formation energy", "method": {"name": "r²SCAN+rVV10", "program": "our DFT code", "known_error": "On compounds with a large volume per atom in our tests, it missed measured formation enthalpies by 0.06 eV per atom and volumes by 1.7% on average. Its competing phases and elements may have used any of our builds. Put on one zero, their energies agreed within 0.13 meV per atom in nine of ten, but about one magnetic run in fifty ended in another state."}, "notes": ["A learned potential took the relaxation's first steps, and DFT finished it. No distortion of lower symmetry was looked for, except any that an order of spins or orbitals brings, so the crystal may be unstable against one.", "The values with spin–orbit coupling rest on a further run, with no atom moved. All the others leave it out. In our tests on six compounds, our DFT code and VASP differed by 0.01 eV per atom on average in the coupling's effect on the formation energy.", "The hull is built from a list of measured and predicted phases of these elements, in the same method. Most of those were relaxed by a learned potential and then loosely by DFT, which in a few left the potential's cell as it was.", "The states at the Fermi level are averaged over about 0.1 eV."], "structure": {"cell": {"a": 5.913, "b": 6.014, "c": 8.958}, "sites": [["Hg", "4c", 0, 0, 0], ["Sn", "4g", 0, 0.25, 0.3358], ["Se", "4g", 0, 0.25, 0.6445]], "relaxed_in": "r²SCAN+rVV10", "before_relaxation": {"source": "a calculated one from the Alexandria database", "space_group": "C2/m", "cell": {"a": 6.035, "b": 6.097, "c": 9.197, "beta": 90.75}, "sites": [["Hg", "4e", 0.25, 0.25, 0], ["Sn", "4i", 0.248, 0, 0.3417], ["Se", "4i", 0.253, 0, 0.644]]}}, "values": {"formation_energy_eV_per_atom": -0.276, "energy_above_hull_meV_per_atom": 43, "cohesive_energy_eV_per_atom": 2.58, "band_gap_eV": 0.0, "states_at_fermi_level_per_eV_per_atom": 0.13, "unenhanced_sommerfeld_coefficient_mJ_per_K2_per_mol_of_atoms": 0.3, "density_g_per_cm3": 8.3, "volume_Å3_per_atom": 26.55, "magnetic_order": "none", "formation_energy_with_spin_orbit_eV_per_atom": -0.266, "band_gap_with_spin_orbit_eV": 0.0, "states_at_fermi_level_with_spin_orbit_per_eV_per_atom": 0.13, "dimensions_of_bonding": 3, "is_polar": false, "nearest_neighbours_Å": {"Sn–Se": 2.76, "Hg–Hg": 2.96}, "neighbours": {"Hg": "4 Hg (2 at 2.96 and 2 at 3.01 Å) and 2 Sn at 3.36 Å", "Sn": "5 Se (1 at 2.76, 2 at 2.96 and 2 at 3.01 Å) and 2 Hg at 3.36 Å", "Se": "5 Sn (1 at 2.76, 2 at 2.96 and 2 at 3.01 Å) [SeSn₅ square pyramid]"}, "lowest_mixture_of_other_formulas": [{"formula": "SnSe", "space_group": "Pnma", "share_of_atoms": 0.667, "formation_energy_eV_per_atom": -0.478, "structure_is_from": "the Materials Project"}, {"formula": "Hg", "share_of_atoms": 0.333}], "energy_above_that_mixture_meV_per_atom": 43}, "notes_on_the_results": {"notes": ["The crystal's relaxation began in space group C2/m with 6 atoms in the primitive cell, and ended within 0.03 Å of the higher symmetry of space group Cmme.", "Through its 5 Se, Sn shares edges with 8 Sn, and corners with 4 Sn (Sn–Se–Sn 173°). That count leaves out Hg.", "The formation energy is relative to solid Hg, grey Sn and trigonal Se.", "No other structure of this formula was found to lie lower.", "No lower state came from starting with parallel spins."]}, "run_times": {"relaxation_and_ground_state": ["The learned potential PET-MAD, first guess at the structure, which DFT may not use (6 atoms): 11 s on 4 vCPUs (AMD EPYC).", "Our DFT code, r²SCAN+rVV10 single point, 4 runs (6 atoms): from 7 s (196 k-points, spin-polarised, light settings) to 45 s (64 k-points, spin-polarised) on 4 vCPUs, summing to 69 s.", "Our DFT code, r²SCAN+rVV10 relaxation, 2 runs (6 atoms): 62 s (256 k-points, 10 steps) and 68 s (588 k-points, 6 steps) on 4 vCPUs (Intel Xeon 6975P-C).", "Our DFT code, r²SCAN+rVV10 single point with band energies (6 atoms, 300 k-points, bands at 364 k-points): 32 s on 4 vCPUs (Intel Xeon Platinum 8488C).", "Our DFT code, r²SCAN+rVV10 single point with density of states (6 atoms, 128 k-points, 1,024-point k-mesh for the density of states): 48 s on 4 vCPUs (AMD EPYC 7R13).", "Our DFT code, r²SCAN+rVV10+SOC single point with density of states (6 atoms, 128 k-points, 1,024-point k-mesh for the density of states): 4 s on one H100 GPU.", "Together these used 19 vCPU-minutes and 4 s of an H100."]}}